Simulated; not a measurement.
{"formula": "BaCo(PO4)2", "space_group": "C2/m", "property": "electric field gradients and quadrupole couplings", "method": {"name": "r²SCAN+U (U = 2.3 eV on Co)", "program": "dft", "known_error": "In our tests on 74 crystals, none a known magnet or with a U, 83 quadrupole couplings lay typically 10% from the measured ones, but small ones can be far off, and in four salts with nearly degenerate d orbitals Fe's Mössbauer splittings were mostly 1.6 to 3 times too large."}, "notes": ["The gradients are for atoms at rest. Vzz is the tensor's principal value of largest size. A coupling is the size of eQVzz/h, for the isotope's tabulated quadrupole moment Q (Stone, IAEA, INDC(NDS)-0833, 2021). A site's number counts its element's sites in the structure's order.", "The gradients are those of the magnetic state, whose order, uneven filling of the orbitals or slight distortion can give a site a gradient or an asymmetry that the structure's symmetry forbids. Where it makes a site's atoms differ, the largest is given. An NQR line leaves out the hyperfine field of that order, which would split it.", "The remaining notes are on the crystal's structure and ground state.", "In our tests on oxides, the gap in r²SCAN with a U missed measured ones by 0.5 eV on average, and was about as often too wide as too narrow.", "r²SCAN+U can choose the wrong magnetic order, or give one to a crystal that really has none."], "caution": "The crystal's structure or ground state is in some doubt; see the notes after the results.", "values": {"sites": {"Ba": {"Vzz_1e21_V_per_m2": -14.0, "asymmetry": 0.31, "isotope": "137Ba", "quadrupole_coupling_size_MHz": 79.9, "highest_NQR_line_MHz": 40.6}, "Co": {"Vzz_1e21_V_per_m2": -11.6, "asymmetry": 0.19, "Vzz_axis": "at 82° to its shortest bond (to O)", "isotope": "59Co", "quadrupole_coupling_size_MHz": 118, "highest_NQR_line_MHz": 25.1}, "P": {"Vzz_1e21_V_per_m2": -2.09, "asymmetry": 0.34}, "O1": {"Vzz_1e21_V_per_m2": 11.4, "asymmetry": 0.11, "isotope": "17O", "quadrupole_coupling_size_MHz": 7.03, "highest_NQR_line_MHz": 2.1}, "O2": {"Vzz_1e21_V_per_m2": 7.78, "asymmetry": 0.11, "isotope": "17O", "quadrupole_coupling_size_MHz": 4.82, "highest_NQR_line_MHz": 1.44}, "O3": {"Vzz_1e21_V_per_m2": 11.4, "asymmetry": 0.69, "isotope": "17O", "quadrupole_coupling_size_MHz": 7.04, "highest_NQR_line_MHz": 1.96}}}, "structure": {"cell": {"a": 7.797, "b": 5.1, "c": 7.704, "beta": 95.92}, "sites": [["Ba", "2a", 0, 0, 0], ["Co", "2c", 0, 0, 0.5], ["P", "4i", 0.3744, 0, 0.6925], ["O", "4i", 0.2332, 0, 0.5372], ["O", "4i", 0.3188, 0, 0.8754], ["O", "8j", 0.0123, 0.2519, 0.3223]], "relaxed_in": "r²SCAN+U (U = 2.3 eV on Co)", "starting_structure": "a guess, made by putting other elements into a structure that a learned potential had relaxed, and scaling its cell"}, "ground_state": {"method": "r²SCAN+U", "program": "dft", "energy_above_hull_meV_per_atom": 79, "magnetic_order": "antiferromagnetic"}, "notes_on_the_results": {"notes": ["By Löwdin's projections, Co's d orbitals hold 7.02 electrons, and dxy + dx²−y² − (dxz + dyz)/2 − dz² is −0.39, with z along the axis of Vzz. These counts move charge from anions to cations, so they compare only between sites with like neighbours, and to about 0.03 electron. A positive imbalance makes Vzz more positive, but uneven p orbitals, which aren't counted, often outweigh it.", "The remaining notes are on the crystal's structure and ground state.", "The electrons with a U may settle in several states, and this is the lowest that a search found in this cell."]}, "run_times": {"this_property": ["r²SCAN+U single point with electric field gradients (24 atoms, 128 k-points, spin-polarised): 61 s on 16 vCPUs (AMD EPYC).", "r²SCAN+U single point (24 atoms, 128 k-points, spin-polarised): 75 s on 16 vCPUs (AMD EPYC).", "Together these used 36 vCPU-minutes."]}}